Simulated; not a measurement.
{"step": "SiCl2SiCl3* → SiCl3* + SiCl2*", "face": "NiSi(010)", "about": "Part of a network of reactions for the thermal atomic layer deposition of NiSi on itself. The slab was cut from the crystal at rev-vdW-DF2's lattice (a = 5.156, b = 3.364, c = 5.600 Å), and is 6.7 Å thick, with its lowest 40% of atoms held and Ni and Si outermost. In rev-vdW-DF2 its surface energy is 16% above that of the lowest face that was tried, (111), at chemical potentials midway between those of the film's equilibria with its two neighbouring solids. In rev-vdW-DF2's tests of this slab with Cl, CO and an adatom, a finer k-mesh than the energies' moved an energy of adsorption by up to 0.01 eV (0.9%), a wider cell (where the site was the same) by 0.05 eV (3.9%), and more held layers by 0.03 eV (2.3%), where the percentages are of those energies' mean size. Large adsorbates in the wide cell also shift the top atoms sideways, by up to 0.5 Å, which those tests don't cover. ", "method": "Plane-wave PAW DFT in our DFT code. rev-vdW-DF2 made the structures and vibrations, from starts that learned potentials proposed, and r²SCAN+rVV10, optB88-vdW and RPBE are single points on those structures. optB88-vdW is close kin to rev-vdW-DF2, so their agreement shows little, and RPBE has no dispersion, so it binds large fragments too weakly. A star marks what is adsorbed. Each fragment is alone in its cell on a clean face, where a film that grows is crowded and rough. Energies are electronic, with no zero-point energy unless they say so. The slab is Ni40Si40, with its lowest 32 atoms held, in a cell of 1.16 nm² by 25 Å, with a dipole correction. Its k-mesh is 2×2 shifted for structures and 3×3 shifted for energies, which are extrapolated from a Gaussian smearing of 0.2 eV. Each energy had a search for lower electronic states. rev-vdW-DF2's also tested for a magnet, and the other methods have spin only where it found one. Wavenumbers are with the slab held still, so by the reduced mass the stretch of a bond to one of its atoms is too low, by up to about half where that atom is much the lighter. Reactants and products are each at their lowest found, and apart, from runs that aren't among those timed here. Atoms count as bonded within 1.22 times the sum of their covalent radii plus 0.1 Å, and hollows of different stacking aren't told apart.", "search": "The learned potential PET-MAD began 18 scans and 40 guesses with the bonds half made, and refined the lowest, which it also tried at 24 other places. Another learned potential climbed from 32 copies of the lowest tops. DFT tried 1 of the lowest paths, and a lower one may exist. Moves between sites and conformers are taken to be faster than the step. One calculator jumped between all these structures, which is the likely cause of any warning on its trajectory's energy.", "known_errors": ["Against 15 barriers of small molecules on Ru, Rh, Ir and NiAl, derived from measurements (three are those of functionals that match molecular beams, one of them RPBE), the mean absolute error was 0.41 eV (46% of the mean size) in rev-vdW-DF2, 0.50 (55%) in r²SCAN+rVV10, 0.35 (39%) in optB88-vdW and 0.16 (18%) in RPBE. On average rev-vdW-DF2 put the 7 from the gas 0.56 eV (77%) too low, the 5 splittings on the surface 0.29 eV (31%) too low and the 3 recombinations 0.28 eV (22%) too high. In rev-vdW-DF2, 29 differences between them of over 0.2 eV (0.87 on average) were 58% off, and 86% had the right sign. So rev-vdW-DF2 missed our pass mark (0.2 eV and 25%, with differences under 50% off and 85% right in sign). RPBE met it. Trends between faces are barely tested. No measured case had a halogen, a precursor or a large ligand, or was on Mo or a silicide.", "A random 162 steps were searched again on PET-MAD alone, about three times as hard and from another seed. In rev-vdW-DF2 its top was over 0.1 eV lower (about 14% of a typical barrier) in 24, and that much higher in 11. Only 10 of the lower ones were converged saddles that lead to the products, and those were at most 0.5 eV lower.", "As a test of the program alone, VASP made r²SCAN+rVV10 single points on the same structures for 1099 steps of smaller fragments without spin. Its barriers differed from our DFT code's by a mean 0.004 eV (0.6% of their mean size), and by at most 0.03."], "outcome": "The top is a saddle that was converged on DFT's forces, with a negative curvature along its mode. DFT relaxations from its two sides gave the structures before and after it. Those could stop at 0.05 eV/Å, so either may be a shelf and no true minimum.", "top_above_the_reactants_eV": {"rev-vdW-DF2": 0.31, "r²SCAN+rVV10": 0.41, "optB88-vdW": 0.39, "RPBE": 0.46, "range": "0.15 eV, 38% of their mean size (0.10 eV without RPBE)"}, "reaction_energy_eV": {"rev-vdW-DF2": -0.89, "r²SCAN+rVV10": -1.06, "optB88-vdW": -0.86, "RPBE": -1.04, "range": "0.20 eV, 21% of their mean size (0.20 eV without RPBE)", "signs": "agree"}, "rates": {"about": "By transition-state theory, at kT/h over the highest in free energy of the top and the two sides, with no tunnelling, diffusion or count of equivalent paths. Where two fragments meet, a constant is per site, and is to be multiplied by both coverages. The adsorbate's atoms vibrate harmonically on a rigid slab, with imaginary modes and those under 50 cm⁻¹ raised to that, which understates the entropy of what is loosely bound.", "°C": [200, 300, 400], "forward": {"rev-vdW-DF2_zero_point_change_to_the_top_eV": -0.02, "rev-vdW-DF2_prefactor_over_the_top_at_300_°C_per_s": "2.2e+12", "log10_rate_constant_per_s": {"rev-vdW-DF2": [9.3, 9.9, 10.3], "r²SCAN+rVV10": [8.2, 9.0, 9.5], "optB88-vdW": [8.4, 9.1, 9.6], "RPBE": [7.6, 8.5, 9.1], "range": [1.7, 1.4, 1.2], "range_without_RPBE": [1.1, 0.9, 0.8]}}, "backward": {"rev-vdW-DF2_zero_point_change_to_the_top_eV": -0.03, "rev-vdW-DF2_prefactor_over_the_top_at_300_°C_per_s": "1.1e+12", "log10_rate_constant_per_s": {"rev-vdW-DF2": [-0.4, 1.8, 3.3], "r²SCAN+rVV10": [-3.3, -0.6, 1.3], "optB88-vdW": [-1.0, 1.3, 2.9], "RPBE": [-3.7, -0.9, 1.0], "range": [3.3, 2.7, 2.3], "range_without_RPBE": [2.9, 2.4, 2.0]}}}, "in_rev-vdW-DF2": {"apart": {"SiCl2SiCl3*": "Si to 1 Si (×2); Cl to 1 Ni (×2)", "SiCl3*": "Si to 1 Si; Cl to 1 Ni", "SiCl2*": "Cl to 1 Ni; Si to 2 Si"}, "along_the_path": {"before": {"eV_against_the_top_on_the_structures_mesh": -0.03, "parting_Si2–Si4_Å": 2.58, "bonded": "Si to 2 Si; Si to 1 Si; Cl to 1 Ni; Cl to 2 Ni"}, "top": {"eV_against_the_top_on_the_structures_mesh": 0.0, "parting_Si2–Si4_Å": 2.79, "bonded": "Cl to 1 Ni (×2); Si to 2 Si (×2); Cl to 2 Ni"}, "after": {"eV_against_the_top_on_the_structures_mesh": -0.38, "parting_Si2–Si4_Å": 3.61, "bonded": "Cl to 1 Ni (×2); Si to 2 Si (×2); Cl to 2 Ni"}}, "at_the_top": {"bonds_to_the_slab_Å": {"Cl1–Ni(s)": [2.48], "Si2–Si(s)": [2.4, 2.66], "Si4–Si(s)": [2.43, 2.92], "Cl5–Ni(s)": [2.31], "Cl6–Ni(s)": [2.3, 2.41]}, "own_bonds_Å": {"Cl1–Si2": 2.18, "Si2–Cl3": 2.09, "Si2–Si4": 2.79, "Si4–Cl5": 2.22, "Si4–Cl6": 2.66, "Si4–Cl7": 2.08}, "bader_charge_e": -0.86, "bader_charges_e": {"Cl1": -0.68, "Si2": 1.15, "Cl3": -0.7, "Si4": 1.22, "Cl5": -0.65, "Cl6": -0.52, "Cl7": -0.7}, "work_function_eV": {"clean": 5.01, "with_it": 5.36}, "d_band_centre_of_the_bonded_atoms_when_clean_eV": -1.77, "largest_move_of_a_slab_atom_Å": 0.41, "wavenumbers_cm-1": "27 54 70 77 80 91 92 113 128 133 147 153 201 233 238 242 260 337 380 476 507", "structure_Å": "Cl1 0.00 0.00 2.30; Si2 1.87 1.06 1.91; Cl3 2.71 0.81 3.81; Si4 2.16 3.84 2.04; Cl5 0.08 4.59 2.22; Cl6 4.63 2.85 1.94; Cl7 2.72 4.47 3.95; Ni(s) -0.60 -0.95 0.08; Si(s) 3.05 0.02 0.10; Si(s) 0.85 2.41 -0.14; Si(s) 3.04 4.97 0.08; Ni(s) -0.62 4.15 0.06; Ni(s) 4.72 1.63 -0.01; Ni(s) 5.29 4.12 0.00"}}, "doubts": ["Some of these results are doubtful; see the notes after them."], "notes_on_the_results": {"doubts": ["On a rigid slab the saddle has no imaginary mode, so its lowest one is left out of the rates."]}, "run_times": ["a search for a fragment's poses with the learned potential PET-MAD (87 atoms): 624 s on 16 vCPUs (AMD EPYC).", "a search for a step's saddles with the learned potential PET-MAD (87 atoms): 550 s on 16 vCPUs (AMD EPYC).", "rev-vdW-DF2 search for a saddle and its ends in our DFT code, with the learned potential PET-MAD choosing the steps, 2 runs (87 atoms): 359 to 561 s each on 16 vCPUs (Intel Xeon).", "rev-vdW-DF2 relaxation of a slab in our DFT code (80 atoms): 40 s on 16 vCPUs (Intel Xeon).", "rev-vdW-DF2 single point on a slab in our DFT code, with a search for lower electronic states, 3 runs (80 to 87 atoms): 38 to 545 s each on 16 vCPUs (Intel Xeon).", "r²SCAN+rVV10 single point on a slab in our DFT code, with a search for lower electronic states, 2 runs (80 to 87 atoms): 133 to 477 s each on 16 vCPUs (AMD EPYC, Intel Xeon).", "optB88-vdW single point on a slab in our DFT code, with a search for lower electronic states, 2 runs (80 to 87 atoms): 35 to 41 s each on 16 vCPUs (AMD EPYC).", "RPBE single point on a slab in our DFT code, with a search for lower electronic states, 2 runs (80 to 87 atoms): 28 to 35 s each on 16 vCPUs (AMD EPYC).", "searches for saddles and their ends with a learned potential, and not DFT (87 atoms): 26 s on one shared H100.", "rev-vdW-DF2 force constants of an adsorbate by finite differences in our DFT code, 2 runs (87 atoms): 381 to 420 s each on 16 vCPUs (Intel Xeon)."]}